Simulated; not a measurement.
{"formula": "InAl3P4", "space_group": "P-43m", "property": "a dopant's or impurity's charge states, levels and formation energy", "of": {"defect": "interstitial Mg"}, "series": ["Guests between the atoms in InAl3P4 (P-43m)", "Mg between the atoms in different crystals"], "results": {"r²SCAN": {"method": {"name": "r²SCAN supercell at one k-point, searched from several starting structures in PBEsol, corrected for its size, and set against HSE06's band edges, with the energies of the states that are stable or nearly so from a larger supercell of 96 atoms", "program": "VASP 6.6.1 for the supercells and the alignment of the band edges, and our DFT code for the host's permittivities, gap in HSE06 and competing phases, with our own scripts for the search, the relaxations and the size correction", "known_error": "As it's run here, against 10 measured levels of interstitials (all in Si or Ge), this method was 0.08 eV off on average, or 7% of the gap (18% at worst), where guessing mid-gap is 27% off. Any that it didn't find in the gap (2) count as at its edge. That passed our mark. The tests of the method as it's run here weren't blind: the calculation, and our rules for which values count, were refined after results on those cases had been seen, though nothing was fitted to them. Formation energies were checked only for 8 interstitial 3d metals in Si, and were 0.43 eV (16%) from measured ones on average, and mostly too low.", "formation_energies": "They are VASP's, all raised by 0.02 eV, which is our DFT code's difference from it on single points at a charge of +2, each with its own elements. That is because VASP's PAW files here are lighter."}, "values": {"host_band_gap_in_HSE06_eV": 2.4, "stable_charges": [2, 0], "further_charges_may_be_stable": true, "transition_levels": [{"charges": "+2/0", "above_valence_band_eV": 2.15, "below_conduction_band_eV": 0.26}], "formation_energy_with_fermi_level_at_valence_band_top_eV": {"+2": -0.49, "+1": 1.71, "0": 3.8}, "formation_energy_with_fermi_level_in_mid_gap_eV": 1.91, "growth_for_these_energies": {"favours_the_defect": "most", "chemical_potentials_from_elements_at_0_K_eV": {"Mg": -0.87}, "in_equilibrium_with": ["the phases into which the crystal would decompose, in its place", "elemental In", "solid InP from the Materials Project", "solid Mg₃P₂ from the Materials Project"]}}, "bader_charges": {"method": "Bader's partition of r²SCAN's density in our DFT code, on VASP's structures and spins, in units of e. They are usually much smaller than formal charges.", "by_the_cell's_charge": {"+2": {"guest": 1.65, "nearest_neighbours": [{"element": "In", "count": 2, "mean_charge": 0.91, "in_the_perfect_crystal": 0.95}, {"element": "Al", "count": 4, "mean_charge": 2.19, "in_the_perfect_crystal": 2.2}, {"element": "P", "count": 4, "mean_charge": -1.99, "in_the_perfect_crystal": -1.89}]}, "0": {"guest": 1.6, "nearest_neighbours": [{"element": "In", "count": 1, "mean_charge": 0.27, "in_the_perfect_crystal": 0.95}, {"element": "P", "count": 4, "mean_charge": -2.11, "in_the_perfect_crystal": -1.89}]}}}, "second_code": {"method": "Our DFT code repeated the stable states in r²SCAN as single points on VASP's structures and spins, with its own PAW files and its own energies of the elements. It then searched each for a lower electronic state, with the spin free and the atoms held. The structures, the band edges, any change in a larger supercell and any hydrogen-like estimate are taken from the first calculation, so those aren't checked.", "levels_above_valence_band": {"(+2/0)": {"VASP_eV": 2.15, "dft_eV": 2.15, "difference_as_percent_of_the_gap": 0.0}}, "formation_energy_from_the_elements_in_mid_gap": {"VASP_eV": 1.02, "dft_eV": 1.04, "difference_as_percent": 1.7}, "search_by_charge": {"+2": "It found no state more than 0.05 eV lower.", "0": "It found no state more than 0.05 eV lower."}}}, "HSE06": {"method": {"name": "HSE06 supercell at one k-point, with the atoms relaxed from where r²SCAN left them after a search in PBEsol, and corrected for its size, with r²SCAN's changes of energy in a larger supercell of 96 atoms", "program": "Our DFT code, after the semilocal runs in VASP 6.6.1, with our own scripts for the search, the relaxations and the size correction", "known_error": "As it's run here, against 9 measured levels of interstitials (all in Si or Ge), this method was 0.13 eV off on average, or 12% of the gap (28% at worst), where guessing mid-gap is 26% off. Any that it didn't find in the gap (2) count as at its edge. That missed our pass mark, since it lacked over a fifth of the levels. It gave no value for 1 more. The tests of the method as it's run here weren't blind: the calculation, and our rules for which values count, were refined after results on those cases had been seen, though nothing was fitted to them."}, "values": {"host_band_gap_eV": 2.4, "stable_charges": [2, 1, 0], "further_charges_may_be_stable": true, "transition_levels": [{"charges": "+2/+1", "above_valence_band_eV": 2.11, "below_conduction_band_eV": 0.29, "doubt": "One of its states may have a widely spread carrier, so it is less sure"}, {"charges": "+1/0", "above_valence_band_eV": 2.14, "below_conduction_band_eV": 0.26, "doubt": "One of its states may have a widely spread carrier, so it is less sure"}]}}, "DD-RSH-CAM": {"method": {"name": "DD-RSH-CAM supercell at one k-point, with the atoms relaxed from where r²SCAN left them after a search in PBEsol, and corrected for its size, with r²SCAN's changes of energy in a larger supercell of 96 atoms", "program": "Our DFT code, after the semilocal runs in VASP 6.6.1, with our own scripts for the search, the relaxations and the size correction", "known_error": "As it's run here, against 9 measured levels of interstitials (all in Si or Ge), this method was 0.23 eV off on average, or 20% of the gap (54% at worst), and mostly too high, where guessing mid-gap is 26% off. Any that it didn't find in the gap (2) count as at its edge. That missed our pass mark, since it lacked over a fifth of the levels. It gave no value for 1 more. The tests of the method as it's run here weren't blind: the calculation, and our rules for which values count, were refined after results on those cases had been seen, though nothing was fitted to them."}, "values": {"stable_charges": null, "transition_levels": null}}}, "agreement": "The functionals r²SCAN and HSE06 agree that this defect can turn positive (a donor level), but not on its charges: in r²SCAN it is stable at a charge of +2 and 0; in HSE06 at +2, +1 and 0. A level counts here however deep it is, and needn't dope the crystal. Further charges may be stable in each. The defect has no settled list of charges in DD-RSH-CAM. No level has a value in two of them. Levels that aren't settled in DD-RSH-CAM are left out of this comparison, and may differ more. These results aren't independent: the hybrids start from r²SCAN's structures and spins, or from each other's, and try no other charge, and r²SCAN takes HSE06's band edges.", "formation_energy_from_the_elements_in_mid_gap": {"about": "The guest comes from its element at 0 K, and any atom that it replaces returns to its own, so no compound limits their chemical potentials. The Fermi level is in the middle of HSE06's gap, and each method has its own lowest charge there. The elements have r²SCAN's structures and magnetic orders in each method, but for weak moments and moves worth under 0.05 eV, and any change that r²SCAN found in a larger supercell is added in each. Unless it's noted otherwise, the r²SCAN and rev-vdW-DF2 values are VASP's, shifted by our DFT code's difference from it on single points in r²SCAN. The HSE06 value comes from the same code and supercells as its levels, with no dispersion forces. The rev-vdW-DF2 value comes from single points in VASP on r²SCAN's structures and spins, at each charge within 0.5 eV of the lowest in r²SCAN. HSE06's and rev-vdW-DF2's formation energies haven't been checked against measurements.", "r²SCAN": {"program": "VASP, shifted towards our DFT code", "charge": 2, "energy_eV": 1.04}, "HSE06": {"program": "our DFT code", "charge": 2, "energy_eV": 1.12, "by_charge_with_fermi_level_at_valence_band_top_eV": {"+2": -1.28, "+1": 0.83, "0": 2.97}}, "rev-vdW-DF2": {"program": "VASP, shifted towards our DFT code", "charge": 2, "energy_eV": 1.15}, "agreement": {"on_the_sign": "they agree", "spread_eV": 0.11, "spread_as_percent_of_the_mean_size": 10}}, "explaining_quantities": {"about": "These are for the first supercell, and the charges that came out stable, except those whose energy is only an estimate. Each functional relaxes from the last one's structure, and stops once it's predicted to gain under 8 meV more (16 in r²SCAN, after its first step), so distances may be a few hundredths of an Å off its own minimum, or still the last one's. One k-point can split bonds that should be equal, by as much as 6% for a soft centre in a narrow gap, and so a splitting of that size doesn't show a real distortion. A guest's move off its site may be false too. Orbitals are Kohn–Sham ones at the supercell's one k-point, which misses the band edges, and count from that functional's own valence-band top with no correction for the cell's charge, so they aren't transition levels. The nearest atoms needn't all be bonded.", "host_band_edges_on_r²SCAN's_structure_with_the_mean_potentials_aligned": {"r²SCAN": {"valence_band_top_eV": 0.0, "conduction_band_bottom_eV": 2.06}, "HSE06": {"valence_band_top_eV": -0.28, "conduction_band_bottom_eV": 2.12}}, "host_static_permittivity_in_r²SCAN_principal_values": [10.2, 10.2, 10.2], "r²SCAN": {"moments_and_shares": "within VASP's atomic spheres", "by_charge": {"+2": {"no_atom_moved_in_this_functional": true, "nearest_atoms_Å": {"P": [2.46, 2.47, 2.47, 2.47], "Al": [2.91, 2.91, 2.92, 2.92], "In": [2.97, 2.98]}, "largest_move_of_a_host_atom_Å": 0.19, "the_cell's_moment_μB": 0, "highest_filled_orbital": {"eV": -0.53, "percent_on_the_guest": 0}, "lowest_empty_orbital": {"eV": 2.2, "percent_on_the_guest": 6}}, "0": {"nearest_atoms_Å": {"P": [2.35, 2.65, 2.66, 2.77], "In": [2.6]}, "largest_move_of_a_host_atom_Å": 2.16, "the_cell's_moment_μB": 0, "highest_filled_orbital": {"eV": 1.16, "percent_on_the_guest": 1}, "lowest_empty_orbital": {"eV": 2.37, "percent_on_the_guest": 2}}}}, "HSE06": {"moments_and_shares": "Hirshfeld's and Voronoi's, in our DFT code", "by_charge": {"+2": {"no_atom_moved_in_this_functional": true, "nearest_atoms_Å": {"P": [2.46, 2.46, 2.47, 2.47], "Al": [2.91, 2.91, 2.91, 2.92], "In": [2.97, 2.98]}, "largest_move_of_a_host_atom_Å": 0.19, "the_cell's_moment_μB": 0, "highest_filled_orbital": {"eV": -0.57, "percent_on_the_guest": 0}, "lowest_empty_orbital": {"eV": 2.57, "percent_on_the_guest": 5}}, "+1": {"no_atom_moved_in_this_functional": true, "nearest_atoms_Å": {"P": [2.47, 2.48, 2.48, 2.48], "Al": [2.9, 2.9, 2.9, 2.91], "In": [2.95, 2.98]}, "largest_move_of_a_host_atom_Å": 0.19, "the_cell's_moment_μB": 1, "moment_on_the_guest_μB": 0.04, "highest_filled_orbital": {"eV": 2.24, "percent_on_the_guest": 5}, "lowest_empty_orbital": {"eV": 2.6, "percent_on_the_guest": 5}}, "0": {"nearest_atoms_Å": {"P": [2.35, 2.66, 2.67, 2.75], "In": [2.62]}, "largest_move_of_a_host_atom_Å": 2.14, "the_cell's_moment_μB": 0, "highest_filled_orbital": {"eV": 1.29, "percent_on_the_guest": 2}, "lowest_empty_orbital": {"eV": 2.73, "percent_on_the_guest": 3}}}}, "DD-RSH-CAM": {"moments_and_shares": "Hirshfeld's and Voronoi's, in our DFT code", "by_charge": {"+2": {"is_settled": false, "no_atom_moved_in_this_functional": true, "nearest_atoms_Å": {"P": [2.46, 2.47, 2.47, 2.47], "Al": [2.91, 2.91, 2.92, 2.92], "In": [2.97, 2.98]}, "largest_move_of_a_host_atom_Å": 0.19, "the_cell's_moment_μB": 0, "highest_filled_orbital": {"eV": -0.57, "percent_on_the_guest": 0}, "lowest_empty_orbital": {"eV": 2.73, "percent_on_the_guest": 5}}, "+1": {"is_settled": false, "no_atom_moved_in_this_functional": true, "nearest_atoms_Å": {"P": [2.48, 2.48, 2.48, 2.48], "Al": [2.9, 2.9, 2.9, 2.91], "In": [2.95, 2.98]}, "largest_move_of_a_host_atom_Å": 0.19, "the_cell's_moment_μB": 1, "moment_on_the_guest_μB": 0.04, "highest_filled_orbital": {"eV": 2.18, "percent_on_the_guest": 5}, "lowest_empty_orbital": {"eV": 2.76, "percent_on_the_guest": 5}}, "0": {"is_settled": false, "nearest_atoms_Å": {"P": [2.34, 2.66, 2.67, 2.75], "In": [2.62]}, "largest_move_of_a_host_atom_Å": 2.15, "the_cell's_moment_μB": 0, "highest_filled_orbital": {"eV": 1.31, "percent_on_the_guest": 2}, "lowest_empty_orbital": {"eV": 2.89, "percent_on_the_guest": 3}}}}}, "structure": {"host": {"relaxed_in": "r²SCAN", "relaxed_by": "our DFT code", "cell": {"a": 5.579}, "sites": [["In", "1a", 0, 0, 0], ["Al", "3c", 0, 0.5, 0.5], ["P", "4e", 0.261, 0.261, 0.261]], "starting_structure": "an ordered model of a disordered alloy, made by putting other elements into a structure from the Materials Project or the Crystallography Open Database and relaxing it with the learned potential PET-OMat"}, "defect_in_r²SCAN": {"supercell_vectors_Å": [[-5.579, -5.579, 5.579], [-5.579, 5.579, 5.579], [-5.579, 0.0, -11.159]], "the_16_nearest_atoms_from_the_guest_by_charge_Å": {"+2": [["P", -1.35, 1.46, 1.45], ["P", 1.35, -1.47, 1.45], ["P", 1.35, 1.45, -1.47], ["P", -1.34, -1.47, -1.47], ["Al", 0.01, 0.0, 2.91], ["Al", 0.0, 2.91, -0.01], ["Al", 0.0, -2.92, -0.01], ["Al", 0.0, 0.0, -2.92], ["In", -2.97, -0.01, -0.02], ["In", 2.98, -0.01, -0.01], ["P", 1.36, 4.13, 1.46], ["P", 1.36, 1.47, 4.14], ["P", -1.36, 4.13, -1.48], ["P", -1.34, -1.48, 4.15], ["P", -1.35, 1.47, -4.15], ["P", -1.34, -4.16, 1.46]], "0": [["P", 1.31, 1.47, 1.28], ["In", -1.54, -1.4, -1.57], ["P", -1.72, -1.64, 1.17], ["P", 1.19, -1.63, -1.74], ["P", -1.71, 1.31, -1.74], ["Al", 2.54, -0.12, 2.5], ["Al", -0.27, 2.69, 2.52], ["Al", 2.55, 2.67, -0.31], ["Al", -0.27, -2.98, 2.47], ["Al", 2.52, -2.97, -0.31], ["Al", -3.04, -0.18, 2.47], ["Al", 2.52, -0.19, -3.05], ["Al", -3.05, 2.64, -0.33], ["Al", -0.29, 2.64, -3.08], ["P", 1.18, -1.61, 3.78], ["P", 3.82, -1.59, 1.14]]}}}, "notes": {"on all the methods": ["Charges from +2 to 0 were calculated, in a supercell of 48 atoms whose images lie 9.7 Å apart. There, at one mean-value k-point, away from Γ, VASP relaxed 96 defect structures with PBEsol, and then, with r²SCAN, the best at each charge that the defect held. A relaxation stops, often at its first step in the second functional, once it is predicted to gain under 4 meV more in the first or 8 meV in the second (16 after its first step), and that gain is counted. One that runs out of steps may have up to 50 meV left. The size correction (after Kumagai and Oba) uses a static permittivity of 10.2. Of the structures in PBEsol, 72 began from random places, at charges of +2, +1 and 0, and eleven of these came to no usable end. An earlier best structure at each such charge was also relaxed further in PBEsol, towards a tolerance of 0.2 meV. Where PBEsol left other forms near the best there, the lowest few were relaxed in r²SCAN too. Last, one in PBEsol began from the best structure of a nearby charge. That stage, with its finds carried to nearby charges, lowered the first supercell's own state by 0.32 eV at +1 and 0.36 eV at 0.", "Only its likeliest places and some random ones were calculated, so a lower one may have been missed.", "A guest that takes a host atom's site, and leaves that atom between the others, can count as this defect too, but the search often misses such forms. The values aren't compared with those of the two as separate defects, which may cost less.", "At a charge of 0 it has in effect taken one In's site in the first supercell, so the atom without a site is the host's.", "Every value leaves out spin–orbit coupling, which in r²SCAN narrows the host's gap by 0.04 eV (2%).", "The host was relaxed with its symmetry kept. On a coarser k-mesh that both codes took, VASP's gap with the supercell's PAW files differs from our DFT code's in HSE06 by +0.001 eV (+0.1%), and in DD-RSH-CAM by +0.004 eV (+0.1%).", "DD-RSH-CAM's share of exact exchange comes from the electronic permittivity in r²SCAN, and wasn't made self-consistent. Fitted to the screening in the random-phase approximation on r²SCAN's bands, its inverse range is 1.23 Å⁻¹.", "The search can still miss a lower structure. In 91 settled defects of a random sample, twelve further random starting structures at each charge that they held lowered the least energy at some Fermi level by over 0.1 eV in 11, in r²SCAN's first supercell. The median of those falls was 0.4 eV (17% of the gap), and the largest 1.9 eV. Counting unstable charges too, 27 of 424 states fell by over 0.1 eV. This record's search had one more round than was tested there, and how often that still misses a structure wasn't measured.", "At a charge of +1 and 0, the search's last stage replaced its earlier state, for a gain of under 0.5 eV. That earlier state could still be the lower in a larger supercell or a hybrid.", "To scale any error here, 0.1 eV is 4.2% of this crystal's gap in HSE06. The tests and other runs of ours that the methods' notes cite mostly used earlier builds of the programs."], "on r²SCAN": ["Aligned by the mean electrostatic potential, HSE06's valence-band top lies 0.28 eV below r²SCAN's, and its conduction-band bottom 0.06 eV above r²SCAN's, whose gap is 2.06 eV with the supercell's settings. Unless it is said below, a deep level stays put while those edges move, so its depth changes by that edge's shift.", "With r²SCAN, VASP also relaxed the states that are stable or nearly so in a larger supercell, of 96 atoms whose images lie 13.7 Å apart, and corrected them likewise. That changed their energies by −0.03 eV at +2, +0.07 eV at +1 and −0.10 eV at 0. The results include those changes, while the structures and the relaxation that follows a capture are the first cell's. Any other charge takes the change of the nearest one that was repeated. Counting from the valence-band top, the first cell alone gave (+2/+1) at 2.11 eV; (+1/0) at 2.25 eV.", "The level (+2/0) takes more than one electron at once, but there the charge +1 lies 0.06 eV higher, so near that a negative U isn't shown.", "At a charge of +2, it has 4 P at 2.47 Å, 4 Al at 2.91 Å and 2 In at 2.98 Å. At a charge of 0, it has 4 P at 2.35 to 2.77 Å and 1 In at 2.60 Å, and one In atom has moved 2.2 Å away from it.", "These energies put the crystal 12 meV per atom above its competing phases of other formulas, which is within the functional's error, so it is taken as level with them, which narrows the chemical potentials' range or fixes them. From its element at 0 K, whatever else that would form, it costs 0.87 eV less.", "The following capture's numbers are only for information, and aren't settled, since a carrier has a wide orbital, which so small a cell confines. At a charge of 0 the defect can capture a hole from the valence-band top, which frees 2.09 eV. The atoms then rearrange, by 24.7 amu^½ Å in mass-weighted distance. An atom moves by 1.5 Å or more, even to the nearest copy of the final structure. Any error in HSE06's gap passes into these energies. So this capture's relaxation probably includes a step from one well to another, which one pair of parabolas doesn't describe, and no phonon energy, Huang–Rhys factor, barrier or width is given. This capture is at the level (+1/0), 2.09 eV above the valence-band top and 0.31 eV below the conduction-band bottom. That isn't among the levels above, since the state at a charge of +1 misses being stable by 0.06 eV where it comes nearest. In that state, with one unpaired electron and 42% of the atoms' spin on two In, one Mg and four Al, it has 4 P at 2.48 Å, 4 Al at 2.90 Å and 2 In at 2.95 to 2.98 Å. The guest has a host atom's site at a charge of 0 but not at +1, so the zero-phonon line and any relaxation energy include that rearrangement, which a capture may not bring about.", "No run was made at a negative charge, since the search stops where PBEsol shows no level of the defect's own for more electrons, so such a state isn't ruled out.", "With the Fermi level less than 0.25 eV above the valence-band top its energy is below zero, so it would form until it had pushed the Fermi level back.", "HSE06 often makes so wide a gap too narrow, by a few tenths of an eV or, in the widest, by over 2 eV, so levels may lie further from one edge or both than is given, and one just inside the true gap may be missed. The edges' error also passes into the formation energies of charged states, and of those with a shallow or localised carrier.", "The chemical potentials rest on energies at 0 K in r²SCAN, by our DFT code, of the elements, the host and any competing phases, each relaxed within its symmetry and searched for lower magnetic states in small cells. Those phases were picked from lists of known and predicted crystals by earlier calculations and learned potentials' estimates, so one may have been missed. Unmeasured cells that seem to be only the host with a little of the guest weren't counted.", "Only the nearest neighbours are listed, so longer bonds may be left out."], "on HSE06": ["Our DFT code then relaxed the perfect cell and three of the defect's structures in HSE06, on the same lattice. The perfect cell's atoms moved by up to 0.01 Å, which gained 0.00 eV, and the defect's structures were given the same moves beforehand. The valence-band top and the gap of 2.40 eV are HSE06's by our DFT code for the crystal's own cell, whose atoms were relaxed likewise, but on a k-mesh and with its symmetry kept. That hardly changed the gap.", "A carrier is widely spread in the hybrid. Such an electron's level is less sure.", "At each structure's end our DFT code searched for a lower electronic state, with the net spin free. The atoms were held in that search, so it can miss a state that is lower only once they have moved. For the states that count it found none more than 0.03 eV lower.", "With r²SCAN, VASP also relaxed the states that are stable or nearly so in a larger supercell, of 96 atoms whose images lie 13.7 Å apart, and corrected them likewise. That changed their energies by −0.03 eV at +2, +0.07 eV at +1 and −0.10 eV at 0. HSE06 wasn't run in that cell, and its energies at those charges are given the same changes. Any other charge takes the change of the nearest one that was repeated.", "As the Fermi level rises through the gap, the defect's charge goes from +2 to +1, then 0. (+2/+1) lies 2.11 eV above the valence-band top and 0.29 eV below the conduction-band bottom. (+1/0) lies 2.14 eV above the valence-band top and 0.26 eV below the conduction-band bottom. No negative state was found to be stable in the gap.", "Counting from the valence-band top, the study from r²SCAN's energies, in the same gap, has (+2/0) at 2.15 eV.", "At a charge of +2, it has 4 P at 2.47 Å, 4 Al at 2.91 Å and 2 In at 2.98 Å. At a charge of +1, with one unpaired electron, it has 4 P at 2.48 Å, 4 Al at 2.90 Å and 2 In at 2.95 to 2.98 Å. At a charge of 0, it has 4 P at 2.35 to 2.75 Å and 1 In at 2.62 Å, and one In atom has moved 2.1 Å away from it.", "The defect's own relaxation in HSE06 gained 0.00 eV at +2, 0.00 eV at +1 and 0.02 eV at 0. At a charge of +1 a carrier has a wide orbital, which in so small a cell gains up to 0.13 eV too much by exchange with itself, so it may be bound that much less.", "The following capture's numbers are only for information, and aren't settled, since a carrier has a wide orbital, which so small a cell confines. At a charge of +1 the defect can capture a hole from the valence-band top, which frees 2.11 eV. The atoms then move, by 0.6 amu^½ Å in mass-weighted distance, and give 0.08 eV to phonons, so the emission peaks at 2.04 eV. Of that relaxation, 0.04 eV is the correction for the cell's size, mostly for the ions' polarisation beyond it. The motion and its forces are only those within the cell. They relax too little within the cell for the phonons' energy to be told from noise, but by a classical estimate the band is 0.15 eV wide at half its height at 300 K. As it came, that energy is 34 meV, for a Huang–Rhys factor of 2.3, which is only for information. The two states' parabolas cross 13.3 eV up, which is the classical barrier to capture without light. Any error in HSE06's gap passes into these energies.", "No run was made at a negative charge, since the search stops where PBEsol shows no level of the defect's own for more electrons, so such a state isn't ruled out.", "The charge +1 is stable by only 0.02 eV, which is within this method's error, so it may not be stable at all. HSE06 often makes so wide a gap too narrow, by a few tenths of an eV or, in the widest, by over 2 eV, so levels may lie further from one edge or both than is given, and one just inside the true gap may be missed.", "Only the nearest neighbours are listed, so longer bonds may be left out."], "on DD-RSH-CAM": ["Our DFT code then relaxed the perfect cell and three of the defect's structures in DD-RSH-CAM, on the same lattice. The perfect cell's atoms hardly moved. The valence-band top and the gap of 2.55 eV are DD-RSH-CAM's by our DFT code for the crystal's own cell, whose atoms were relaxed likewise, but on a k-mesh and with its symmetry kept. That hardly changed the gap. DD-RSH-CAM's share of exact exchange falls from 100% at short range to 13% at long range, which is the inverse of the crystal's electronic permittivity, and is half way between at 0.4 Å.", "At each structure's end our DFT code searched for a lower electronic state, with the net spin free. The atoms were held in that search, so it can miss a state that is lower only once they have moved. For the states that count it found none more than 0.03 eV lower.", "With r²SCAN, VASP also relaxed the states that are stable or nearly so in a larger supercell, of 96 atoms whose images lie 13.7 Å apart, and corrected them likewise. That changed their energies by −0.03 eV at +2, +0.07 eV at +1 and −0.10 eV at 0. DD-RSH-CAM wasn't run in that cell, and its energies at those charges are given the same changes. Any other charge takes the change of the nearest one that was repeated.", "Its levels in DD-RSH-CAM aren't settled, since at a charge of +1 a carrier has a wide orbital, which in so small a cell gains up to 0.2 eV too much by exchange with itself.", "Counting from the valence-band top, the study from r²SCAN's energies, in HSE06's gap of 2.4 eV, has (+2/0) at 2.15 eV. That puts (+2/0) 0.25 eV below HSE06's conduction-band bottom.", "These further numbers aren't settled. By DD-RSH-CAM's own states, at +2, +1 and 0, (+2/+1) lies 0.39 eV below the conduction-band bottom, and (+1/0) lies 0.25 eV below the conduction-band bottom. The energy of so spread an electron depends on the cell. At its one k-point, the perfect crystal's lowest empty level lies 0.43 eV above the conduction-band bottom, and the electron gains up to 0.23 eV by exchange with itself."]}, "run_times": ["HSE06 single point, with a search for lower states, in our DFT code, 2 runs (48 to 49 atoms): 28 to 54 s each on 8 vCPUs (AMD EPYC).", "HSE06 relaxation, with a search for lower states, in our DFT code, 5 runs (48 to 49 atoms): 34 to 220 s each on 8 vCPUs (AMD EPYC, Intel Xeon).", "HSE06 band edges of the host in our DFT code, 2 runs (8 atoms): 5 to 9 s each on 16 vCPUs (AMD EPYC).", "HSE06 relaxation of the host's own cell in our DFT code (8 atoms): 13 s on 8 vCPUs (AMD EPYC).", "DD-RSH-CAM single point, with a search for lower states, in our DFT code (48 atoms): 67 s on 8 vCPUs (AMD EPYC).", "DD-RSH-CAM relaxation, with a search for lower states, in our DFT code, 4 runs (48 to 49 atoms): 33 to 199 s each on 8 vCPUs (AMD EPYC, Intel Xeon).", "DD-RSH-CAM band edges of the host in our DFT code, 2 runs (8 atoms): 6 to 10 s each on 16 vCPUs (AMD EPYC).", "DD-RSH-CAM relaxation of the host's own cell in our DFT code (8 atoms): 36 s on 8 vCPUs (Intel Xeon).", "HSE06 single point of a reference in our DFT code (2 atoms): 17 s on 8 vCPUs (AMD EPYC).", "r²SCAN single point, with a search for lower states, in our DFT code, 3 runs (48 to 49 atoms): 20 to 22 s each on 8 vCPUs (AMD EPYC).", "r²SCAN single point of a reference in our DFT code (2 atoms): 6 s on 8 vCPUs (Intel Xeon)."]}